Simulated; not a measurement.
{"series": "On bare CoO(100), one Co atom takes 1 of an anionic ligand", "what_changes": "the ligand", "about": "These values are gathered from the members' own records, and the series may have further members that aren't given here. A pair of members is compared in the methods that have both. The methods disagree on it if two put it in opposite orders, each by more than any stated margin, and it's otherwise too close to tell if one is within that margin. Signs are counted likewise. A percentage is null where the mean size is within the margin. Agreement between methods doesn't show that they're right.", "quantities": [{"quantity": "the energy to take up the last ligand from its acid, in eV", "methods_and_checks": ["A model of a step in thermal atomic layer etching. Materials and reagents are varied systematically, so this pair needn't be a known or workable etch. Each value is the energy of its equation's right side less the left, so a large positive one is a very unfavourable step. What isn't in square brackets is a gas. Each gas is the one written molecule, though some would condense or form dimers, as those of Al and Ga do strongly. Plane-wave PAW DFT, with no zero-point terms. Learned potentials proposed the structures, r²SCAN+rVV10 converged them, and any other method is a single point on those. RPBE has no dispersion term, so can put a state that dispersion binds, as it does a large adsorbed molecule, far too high. This sort missed our check against whether acetylacetone etches oxide powders continuously, a little or not at all, which tests only an order. Over 9 cases, the energy of an atom's whole removal from one flat face in r²SCAN+rVV10 put 7 of 20 like pairs (35%) in the measured order, where the mark was 75% and chance gives 50%. So these energies alone don't tell which oxides an acid etches. No other acid was tested. Split afterwards, 4 of 6 pairs of one valence were right, but only 3 of the other 14. The likely reason is that these energies lack the entropy of the gas that is used up, and so favour a metal that takes more ligands. With two or more ligands on the atom, one search alone can miss a far lower form. "], "members": [{"member": "CF₃COO", "note": "[surface] + CF₃COOH → [Co with 1 CF₃COO, 1 H]. HSE06-D3(BJ) and rev-vdW-DF2 are less sure here.", "r²SCAN+rVV10": -1.85, "HSE06-D3(BJ)": -1.66, "rev-vdW-DF2": -1.46, "RPBE": -0.27}, {"member": "CH₃COO", "note": "[surface] + CH₃COOH → [Co with 1 CH₃COO, 1 H]. HSE06-D3(BJ) and rev-vdW-DF2 are less sure here.", "r²SCAN+rVV10": -1.57, "HSE06-D3(BJ)": -1.46, "rev-vdW-DF2": -1.38, "RPBE": -0.48}, {"member": "HCOO", "note": "[surface] + HCOOH → [Co with 1 HCOO, 1 H]. HSE06-D3(BJ) and rev-vdW-DF2 are less sure here.", "r²SCAN+rVV10": -1.59, "HSE06-D3(BJ)": -1.48, "rev-vdW-DF2": -1.39, "RPBE": -0.55}, {"member": "Me₂amd", "note": "[surface] + H(Me₂amd) → [Co with 1 Me₂amd, 1 H]. Me₂amd is N,N'-dimethylacetamidinate. HSE06-D3(BJ) and rev-vdW-DF2 are less sure here.", "r²SCAN+rVV10": -1.41, "HSE06-D3(BJ)": -1.26, "rev-vdW-DF2": -1.43, "RPBE": 0.04}, {"member": "acac", "note": "[surface] + Hacac → [Co with 1 acac, 1 H]. acac is acetylacetonate. HSE06-D3(BJ) and rev-vdW-DF2 are less sure here.", "r²SCAN+rVV10": -1.53, "HSE06-D3(BJ)": -1.39, "rev-vdW-DF2": -1.29, "RPBE": 0.03}, {"member": "acnac", "note": "[surface] + Hacnac → [Co with 1 acnac, 1 H]. In r²SCAN+rVV10 another spin of the surface lies within 0.3 eV, which the other methods didn't calculate and may prefer. acnac is 4-iminopent-2-en-2-olate. HSE06-D3(BJ) and rev-vdW-DF2 are less sure here.", "r²SCAN+rVV10": -1.3, "HSE06-D3(BJ)": -1.17, "rev-vdW-DF2": -1.2, "RPBE": 0.18}, {"member": "hfac", "note": "[surface] + Hhfac → [Co with 1 hfac, 1 H]. hfac is hexafluoroacetylacetonate. HSE06-D3(BJ) and rev-vdW-DF2 are less sure here.", "r²SCAN+rVV10": -2.08, "HSE06-D3(BJ)": -1.63, "rev-vdW-DF2": -1.51}]}]}